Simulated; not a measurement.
{"formula": "Zr2V3Ni", "space_group": "R-3m", "property": "magnetic ground state among collinear orders", "method": {"name": "r²SCAN", "program": "dft", "known_error": "On metals of V to Ni other than oxides and halides in our tests, it told rightly whether a magnet has a net moment or is an antiferromagnet in 82 of 96, made strong magnets' net moments 14% too large on average, and gave moments to 13 of 22 that have no magnetic order. Its competing phases and elements may have used any of our builds. Put on one zero, their energies agreed within 0.13 meV per atom in nine of ten, but about one magnetic run in fifty ended in another state."}, "notes": ["The moments are spins alone, and a site's is that within a sphere whose radius is about 0.4 of its atom's shortest bond.", "Plain r²SCAN's moments in the antiferromagnetic metals that we tested were about right where the measured ones are large, but 1 to 2 μB too high where those are about 2 μB or less. Plain r²SCAN also gives moments, small or large, to many metals that have no magnetic order."], "caution": "Some of these results are doubtful; see the notes after them.", "values": {"magnetic_order": "antiferromagnetic", "kind_of_order_is_decided_in_this_method": false, "net_moment_μB_per_formula_unit": 0.0, "site_moments_μB": {"Zr": [0.05, -0.05], "V": [0.63, -0.63, 0.36, -0.36]}, "list_of_orders": [{"order": "the ground state's order (spins opposed in 2/3 of the V–V pairs at 2.52 Å and 2/3 at 4.55 Å)", "energy_meV_per_magnetic_atom": -0.8}, {"order": "spins opposed in 2/3 of the V–V pairs at 2.52 Å and 1/3 at 4.55 Å", "energy_meV_per_magnetic_atom": -0.5}, {"order": "no moments", "energy_meV_per_magnetic_atom": 0}]}, "structure": {"cell": {"a": 5.064, "c": 12.911}, "sites": [["Zr", "6c", 0, 0, 0.3733], ["V", "9d", 0.5, 0, 0.5], ["Ni", "3a", 0, 0, 0]], "relaxed_in": "r²SCAN", "starting_structure": "a calculated one from the Alexandria database"}, "ground_state": {"method": "r²SCAN", "program": "dft", "energy_above_hull_meV_per_atom": 35}, "notes_on_the_results": {"notes": ["By their coarse meshes of k-points, the list's energies can be several meV off.", "The magnetic order is undecided, since the lowest states are too close to rank with confidence. The values are for one of them. Spins are opposed in 2/3 of the V–V pairs at 2.53 Å. DFT often gives a metal weak moments that the real one lacks, so this one's may not be real.", "This is the lowest state found from eight collinear starts. The list's distances and energies, per V, are from rougher runs with fewer k-points, on the structure relaxed from parallel spins. With the two compared states relaxed and with the full k-points, this state lies 1.5 meV per V below the state without moments.", "In its magnetic order, a distortion strains the crystal by up to 0.2% and shifts atoms by up to 0.01 Å, which is averaged out in the structure that is given."]}}